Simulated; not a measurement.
{"formula": "NaTiNbSe4", "space_group": "Cm", "property": "electric field gradients and quadrupole couplings", "method": {"name": "r²SCAN", "program": "dft", "known_error": "In our tests on 74 crystals, none a known magnet or with a U, 83 quadrupole couplings lay typically 10% from the measured ones, but small ones can be far off, and in four salts with nearly degenerate d orbitals Fe's Mössbauer splittings were mostly 1.6 to 3 times too large."}, "notes": ["The gradients are for atoms at rest. Vzz is the tensor's principal value of largest size. A coupling is the size of eQVzz/h, for the isotope's tabulated quadrupole moment Q (Stone, IAEA, INDC(NDS)-0833, 2021). A site's number counts its element's sites in the structure's order.", "The gradients are those of the magnetic state, whose order, uneven filling of the orbitals or slight distortion can give a site a gradient or an asymmetry that the structure's symmetry forbids. Where it makes a site's atoms differ, the largest is given. An NQR line leaves out the hyperfine field of that order, which would split it.", "The remaining notes are on the crystal's structure and ground state.", "Without a U, r²SCAN can turn an insulating sulfide or selenide with moments into a metal, as r²SCAN did GaV₄S₈ in our tests, though most such metals had no gap in HSE06 either.", "r²SCAN can give a metal moments that are too large, or that the real one lacks, and can choose the wrong order."], "caution": "Some of these results are doubtful; see the notes after them.", "values": {"sites": {"Na": {"Vzz_1e21_V_per_m2": -0.69, "asymmetry": 0.63, "Vzz_axis": "at 40° to its shortest bond (to Se)", "isotope": "23Na", "quadrupole_coupling_size_MHz": 1.73, "highest_NQR_line_MHz": 0.922}, "Ti": {"Vzz_1e21_V_per_m2": -2.32, "asymmetry": 0.13, "isotope": "49Ti", "quadrupole_coupling_size_MHz": 13.9, "highest_NQR_line_MHz": 2.97}, "Nb": {"Vzz_1e21_V_per_m2": -5.77, "asymmetry": 0.21, "isotope": "93Nb", "quadrupole_coupling_size_MHz": 44.7, "highest_NQR_line_MHz": 7.42}, "Se1": {"Vzz_1e21_V_per_m2": -3.07, "asymmetry": 0.21}, "Se2": {"Vzz_1e21_V_per_m2": -4.92, "asymmetry": 0.33}, "Se3": {"Vzz_1e21_V_per_m2": -2.61, "asymmetry": 0.02}, "Se4": {"Vzz_1e21_V_per_m2": -1.58, "asymmetry": 0.14}}}, "structure": {"cell": {"a": 15.444, "b": 3.64, "c": 6.289, "beta": 110.96}, "sites": [["Na", "2a", 0, 0, 0], ["Ti", "2a", 0.2514, 0, 0.2865], ["Nb", "2a", 0.7488, 0, 0.73], ["Se", "2a", 0.1347, 0, 0.4927], ["Se", "2a", 0.3518, 0, 0.0183], ["Se", "2a", 0.6507, 0, 0.0099], ["Se", "2a", 0.863, 0, 0.5154]], "relaxed_in": "r²SCAN", "starting_structure": "a calculated one, made by putting other elements into a structure from the Materials Project or the Crystallography Open Database and relaxing it with the learned potential PET-OMat"}, "ground_state": {"method": "r²SCAN", "program": "dft", "energy_above_hull_meV_per_atom": 59, "magnetic_order": "antiferromagnetic", "kind_of_order_is_decided_in_this_method": false}, "notes_on_the_results": {"notes": ["At Ti, Nb, Se1, Se2, Se3 and Se4, a coarser mesh of k-points may change the gradient by up to a quarter, or by 0.04 × 10²¹ V/m² where it is small.", "The remaining notes are on the crystal's structure and ground state.", "The crystal's relaxation moved far from the starting structure.", "The magnetic order is undecided, since the lowest states are too close to rank with confidence."]}, "run_times": {"this_property": ["r²SCAN single point with electric field gradients, 2 runs (14 atoms, spin-polarised): 3.2 min (300 k-points) and 4.5 min (576 k-points) on 16 vCPUs (Intel Xeon)."]}}